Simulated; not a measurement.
{"material": "A free film of antipolar orthorhombic (Pbca) HfO2 with (100) faces, 7 layers of cations thick, at its crystal's own lattice, bare", "series": ["A free film of HfO2 with faces that come from the fluorite cube's {100}, 7 layers of cations thick, at its crystal's own lattice, bare. What changes is the phase and its face.", "A free film of antipolar orthorhombic (Pbca) HfO2 with (100) faces, at its crystal's own lattice, bare. What changes is the thickness.", "A free film of a compound in the phase antipolar orthorhombic (Pbca) with (100) faces, 7 layers of cations thick, at its crystal's own lattice, bare. What changes is the compound."], "method": "Plane-wave PAW DFT in VASP 6.6.1, with static nuclei and a 600 eV cutoff, on a neutral periodic film of Hf14O28 with 14 Å of vacuum and a dipole correction. It was cut from the crystal's r²SCAN+rVV10 structure (indexed on a cell of 9.976, 5.215 and 5.042 Å at 90.0°, 90.0° and 90.0°), with a face of 5.042 × 5.215 Å at 90.0°. Energies are on a 2×2 k-mesh that is shifted off Γ. Levels are on a 2×2 one with Γ, which can miss a band's edge, and so are HSE06's energies, as differences from r²SCAN+rVV10's. One-shot HSE06 is HSE06's energy and levels on r²SCAN+rVV10's orbitals, without self-consistency. There is no vibrational energy, substrate or electrode. The learned potential PET-MAD, with an electrostatic term of ours, relaxed 382 arrangements of a face on 1 cut between the layers of cations, with the inside held, and then 18 whole films. It also relaxed 10 starts made from the forms that like films take at another thickness or strain, in a smaller cell or in a like compound. This film comes from such a start. With steps from PET-MAD, r²SCAN+rVV10 relaxed 4 structures, and this is the lowest that keeps the phase. The others ended +0.06, +0.07 and +0.20 eV from it. No larger cell was searched, and no other phase unless this film or a like one fell into it. Every atom was free, with no symmetry. The other functionals' values are single points on that structure and on its crystal's. By our own marks, a film keeps its phase if at most a twentieth of its middle layers' bonds break, as few are new, and as vectors they lie within 0.35 Å of the crystal's on average. A bond that moves by over 1.2 Å counts as broken.", "known_errors": ["r²SCAN+rVV10's bare surface energies, as means over Wulff shapes, against 17 measured on oxides, nearly all by calorimetry on powders: 28% off on average (our mark is 25%), and 7 are too large in size; the changes between them are 79% off (mark 50%), and 37 of 49 go the right way. This missed our marks. The measurements disagree too: monoclinic ZrO2 has 3.45 J/m² by its heat of solution (Radha et al., 2009), and 1.93 by that of adsorbing water (Drazin and Castro, 2015).", "r²SCAN+rVV10's shifts of the outer atoms, against 18 from diffraction on TiO2, Al2O3, MgO and ZnO: 64% off on average (our mark is 40%), and 12 are too large in size; 16 of 18 have the right sign. This missed our marks.", "The crystals' ionisation energies in HSE06, one-shot or self-consistent, against 9 from photoemission on oxides and GaN: 7% off on average (our mark is 10%), and 3 are too large in size; the changes between them are 71% off (mark 50%), and 24 of 27 go the right way. This missed our marks.", "A search with twice the effort, from another seed, found a lower form, by over 0.02 J/m², in 0 of 40 bare films that keep their phase. The largest gain was 0.00 J/m², or 0% of their mean surface energy.", "The records give the forms so found, but a film with no such start may have missed as much.", "In PBEsol, Quantum ESPRESSO's energies for each area differ from VASP's by 1.1% on average, in 82 of our bare films.", "On average over the 348 of our bare HfO2 films that had both, one-shot HSE06 differs from self-consistent HSE06 by 0.3% in the energy for each area, +0.05 eV (+0.6%) in the ionisation energy and +0.13 eV (+2.5%) in the gap.", "Another code, our DFT code, with its own PAW files, puts the polar, antipolar and tetragonal crystals' r²SCAN+rVV10 energies over the monoclinic's within 2.1 meV per cation of VASP's, and within 3.5%."], "thickness_at_the_crystal's_density_nm": 1.75, "r²SCAN+rVV10_phase": "Of the 56 bonds that its middle has as cut, it has broken 2, and it has made 0 new. As vectors they lie 0.21 Å from the crystal's. The coordination there is 6.7. So it keeps its phase.", "energies": {"about": "The film's energy over that of its crystal, for the area of its two faces, so it's their mean.", "surface_energy_J_per_m2": {"r²SCAN+rVV10": 2.437, "r²SCAN": 2.14, "PBEsol": 2.021, "LDA": 2.313, "one-shot HSE06": 1.965, "HSE06": 1.958, "spread_as_percent_of_the_main_value": 20}, "the_compound's_usual_phase": "monoclinic (P2₁/c)", "the_film's_energy_over_that_phase's_crystal_meV_per_cation": {"r²SCAN+rVV10": 595.4, "r²SCAN": 545.8, "PBEsol": 516.2, "LDA": 571.2, "one-shot HSE06": 517.7, "HSE06": 516.8}, "its_own_crystal's_part_of_that_meV_per_cation": {"r²SCAN+rVV10": 24.0, "r²SCAN": 44.1, "PBEsol": 42.3, "LDA": 28.9, "one-shot HSE06": 56.9, "HSE06": 57.8}}, "r²SCAN+rVV10_stress": {"about": "The film's stress beyond its crystal's, as the mean of its two faces. It's positive where a face would shrink, and x is along the cell's first axis.", "surface_stress_N_per_m": {"xx": 0.5, "yy": 2.94, "xy": -4.02}}, "levels_eV": {"the_top's_vacuum_over_the_bottom's": {"r²SCAN+rVV10": -0.18, "r²SCAN": -0.18, "PBEsol": -0.19, "LDA": -0.18, "HSE06": -0.18}, "about_the_edges": "Against the vacuum beside each face. The film's own edges are its last filled and first empty levels, wherever in the film they lie. The crystal's edges are those of the bulk, placed by the mean potential at the middle layers' cations, so they leave out surface states and confinement.", "the_film's_own_edges": {"r²SCAN+rVV10": {"top": {"ionisation_energy": 7.25, "electron_affinity": 3.16}, "bottom": {"ionisation_energy": 7.43, "electron_affinity": 3.33}, "gap": 4.1}, "one-shot HSE06": {"top": {"ionisation_energy": 8.03, "electron_affinity": 2.7}, "bottom": {"ionisation_energy": 8.2, "electron_affinity": 2.87}, "gap": 5.33}, "HSE06": {"top": {"ionisation_energy": 7.97, "electron_affinity": 2.78}, "bottom": {"ionisation_energy": 8.14, "electron_affinity": 2.95}, "gap": 5.19}}, "the_crystal's_edges": {"r²SCAN+rVV10": {"top": {"ionisation_energy": 7.9, "electron_affinity": 2.98}, "bottom": {"ionisation_energy": 8.07, "electron_affinity": 3.15}, "gap": 4.92}, "one-shot HSE06": {"top": {"ionisation_energy": 8.66, "electron_affinity": 2.48}, "bottom": {"ionisation_energy": 8.83, "electron_affinity": 2.65}, "gap": 6.18}, "HSE06": {"top": {"ionisation_energy": 8.66, "electron_affinity": 2.57}, "bottom": {"ionisation_energy": 8.83, "electron_affinity": 2.75}, "gap": 6.09}}}, "r²SCAN+rVV10_structure": {"about": "Coordinations are Hoppe's effective ones, with their weighted bond lengths. An anion's charge is Bader's, with its hydrogens'. A face's anions are those down to 1.2 Å under its outer layer of cations.", "space_group_within_0.05_A": "P1", "its_cut_leaves_two_like_faces": false, "the_crystal": {"coordination": 6.9, "bond_A": 2.132, "bader_charge_e": 2.66, "anions": ["8 O on 3 cations at 2.10 Å, -1.32 e", "8 O on 4 cations at 2.17 Å, -1.34 e"]}, "layers_of_cations_from_the_top": {"coordination": [5.4, 6.8, 6.9, 6.9, 6.2, 6.3, 4.9], "bond_A": [2.075, 2.128, 2.135, 2.131, 2.107, 2.122, 2.059], "bader_charge_e": [2.57, 2.65, 2.66, 2.66, 2.65, 2.66, 2.59]}, "spacings_between_them_A": [2.249, 2.693, 2.303, 2.679, 2.59, 2.638], "their_changes_from_the_crystal's_percent": [-2.2, 0.2, 0.1, -0.4, 12.6, -1.9], "each_face's_anions_and_any_foreign_ones_inside": {"top": ["2 O on 2 cations at 1.98 Å, -1.23 e", "2 O on 4 cations at 2.21 Å, -1.36 e"], "bottom": ["2 O on 2 cations at 2.03 Å, -1.27 e", "1 O on 3 cations at 2.06 Å, -1.30 e", "1 O on 4 cations at 2.25 Å, -1.35 e"]}, "cell_A": [[5.042, 0.0, 0.0], [0.0, 5.215, 0.0], [0.0, 0.0, 31.1]], "fractional_positions": {"O": "0.0902 0.1946 0.7755; 0.5903 0.3923 0.7755; 0.0016 0.7729 0.7177; 0.5012 0.8141 0.7177; 0.9887 0.2964 0.6982; 0.4885 0.2906 0.6980; 0.8691 0.9186 0.6415; 0.3695 0.6695 0.6411; 0.8653 0.4211 0.6152; 0.3645 0.1663 0.6148; 0.9963 0.8049 0.5557; 0.4994 0.7810 0.5551; 0.9928 0.2818 0.5411; 0.4951 0.3034 0.5400; 0.1250 0.6730 0.4806; 0.6099 0.9147 0.4793; 0.1152 0.1908 0.4576; 0.6257 0.4342 0.4530; 0.0092 0.8004 0.4013; 0.4798 0.1918 0.3871; 0.9900 0.2869 0.3759; 0.4551 0.6791 0.3694; 0.9414 0.7248 0.3177; 0.4741 0.1425 0.3067; 0.9784 0.1879 0.2887; 0.5030 0.6158 0.2813; 0.0136 0.6472 0.2317; 0.5117 0.1194 0.2245", "Hf": "0.2609 0.4784 0.7439; 0.7611 0.1084 0.7439; 0.7430 0.5874 0.6716; 0.2430 0.9993 0.6716; 0.7397 0.0808 0.5852; 0.2410 0.5064 0.5847; 0.2485 0.0043 0.5116; 0.7537 0.5758 0.5102; 0.7736 0.0738 0.4275; 0.2556 0.4993 0.4221; 0.1989 0.9692 0.3470; 0.6905 0.4305 0.3360; 0.7593 0.8883 0.2601; 0.2668 0.3630 0.2534"}}, "run_times": ["a crystal's r²SCAN+rVV10 relaxation in VASP, with steps from PET-MAD, 3 runs (12 to 24 atoms): 415 to 482 s each on 16 vCPUs (AMD EPYC).", "a search of the faces with the learned potential PET-MAD, 2 runs (42 atoms): 231 to 826 s each on 16 vCPUs (AMD EPYC).", "a film's r²SCAN+rVV10 relaxation in VASP, with steps from PET-MAD, 4 runs (42 atoms): 522 to 564 s each on 16 vCPUs (AMD EPYC).", "relaxations with the learned potential PET-MAD, 2 runs (42 atoms): 60 to 81 s each on 8 vCPUs (AMD EPYC).", "a film's single points in VASP, in r²SCAN+rVV10, r²SCAN, PBEsol and the LDA, with Bader's charges by critic2 (42 atoms): 636 s on 16 vCPUs (Intel Xeon).", "a film's one-shot HSE06 single point in VASP, after one in r²SCAN+rVV10 (42 atoms): 479 s on 16 vCPUs (Intel Xeon).", "a film's HSE06 single point in VASP, after one in r²SCAN+rVV10 (42 atoms): 2,897 s on 32 vCPUs (AMD EPYC).", "a crystal's single points in VASP, in r²SCAN+rVV10, r²SCAN, PBEsol and the LDA, with Bader's charges by critic2 (24 atoms): 301 s on 8 vCPUs (AMD EPYC).", "a crystal's one-shot HSE06 single point in VASP, after one in r²SCAN+rVV10, 2 runs (24 atoms): 127 to 238 s each on 16 vCPUs (AMD EPYC, Intel Xeon).", "a crystal's HSE06 single point in VASP, after one in r²SCAN+rVV10, 3 runs (12 to 24 atoms): 583 to 3,796 s each on 32 vCPUs (AMD EPYC).", "a crystal's single points in VASP, in r²SCAN+rVV10, r²SCAN, PBEsol and the LDA, with Bader's charges by critic2, 2 runs (12 to 24 atoms): 176 to 325 s each on 16 vCPUs (AMD EPYC).", "a crystal's one-shot HSE06 single point in VASP, after one in r²SCAN+rVV10 (12 atoms): 135 s on 8 vCPUs (AMD EPYC).", "a crystal's r²SCAN+rVV10 relaxation in VASP, with steps from PET-MAD, 6 runs (12 atoms): 264 to 519 s each on 8 vCPUs (AMD EPYC)."]}